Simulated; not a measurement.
{"formula": "GdIr2", "space_group": "Fd-3m", "property": "relaxed structure and ground state", "method": {"name": "r²SCAN", "program": "VASP 6.6.1", "in_general": "The crystal is relaxed with density functional theory in VASP, a plane-wave PAW code, using r²SCAN, a meta-GGA functional, with spin. DFT starts from a learned potential's guess (PET-MAD or PET-OMat) where that lies near the starting structure, and from the starting structure too where the guess goes far. A few collinear magnetic orders are tried wherever a moment survives, and the relaxation keeps the starting symmetry unless such an order lowers it. All this is at 0 K, for perfectly ordered crystals, without zero-point energy, spin–orbit coupling, a Hubbard U or long-range dispersion forces. VASP gives the energies, forces and stresses, and our own optimiser moves the atoms and the cell, with the stress corrected for the finite cutoff."}, "values": {"volume_Å3_per_atom": 18.04, "density_g_per_cm3": 16.62, "formation_energy_eV_per_atom": -0.832, "cohesive_energy_eV_per_atom": 6.9, "band_gap_eV": 0.0, "magnetic_order": "ferromagnetic", "net_spin_moment_μB_per_formula_unit": 7.05, "largest_atomic_spin_moment_μB": 7.1}, "structure": {"origin_choice": 2, "cell": {"a": 7.565}, "sites": [["Gd", "8a", 0.125, 0.125, 0.125], ["Ir", "16d", 0.5, 0.5, 0.5]], "relaxed_in": "r²SCAN", "starting_structure": "a measured one from the Crystallography Open Database", "before_relaxation": {"space_group": "Fd-3m", "origin_choice": 2, "cell": {"a": 7.55}, "sites": [["Gd", "8a", 0.125, 0.125, 0.125], ["Ir", "16d", 0.5, 0.5, 0.5]]}}, "measured": ["Measured at an unlisted temperature: a = 7.550 Å (Compton and Matthias, Acta Crystallographica 12, 651, 1959; COD 2310173). The relaxed volume is 0.6% larger."], "notes_on_the_results": {"notes": ["Relaxed GdIr₂: space group Fd-3m, 6 atoms in the primitive cell, 18.04 Å³ per atom, 16.62 g/cm³", "Neighbours: Gd has 12 Ir at 3.14 Å and 4 Gd at 3.28 Å. Ir has 6 Ir at 2.67 Å and 6 Gd at 3.14 Å [icosahedron].", "Formation energy: −0.832 eV per atom, from ferromagnetic hcp Gd (space group P6_3/mmc) and fcc Ir (space group Fm-3m).", "Cohesive energy: 6.90 eV per atom, from free atoms. The elements' own are Gd 4.02, Ir 7.09. These all leave out spin–orbit coupling, which usually lowers a free atom's energy more than a bound one's, and so would probably lower the crystal's cohesive energy.", "Magnetism: ferromagnetic, with a net moment of 7.05 μB per formula unit (μ₀M = 1.517 T). The moments within atomic spheres, whose radii are about 0.4 of each atom's shortest bond and so grow with it, are Gd 7.10, Ir −0.11 μB.", "This is the lowest state found from six collinear starts. On the structure relaxed from parallel spins, rougher runs with fewer k-points give the states these energies in meV per Gd, by the share of Gd–Gd pairs that are opposed: parallel, 0; 3/4 at 3.28 Å and 1/4 at 6.27 Å, +16.8; half at 3.28 Å and half at 6.27 Å, +19.3; 1/4 at 3.28 Å and 3/4 at 6.27 Å, +19.5; all at 3.28 Å and all at 6.27 Å, +24. With the full k-points, and relaxed only where that promised a gain, the best other state lies 17.1 meV per Gd higher. The list leaves out further states, from +20 up.", "Band gap (r²SCAN): none, so it is a metal. The density of states at the Fermi level, averaged over about 0.1 eV, is 0.45 per eV per atom. Its spin polarisation is 10%, in favour of the majority spin."]}, "run_times": {"this_calculation": ["VASP, r²SCAN single point, 8 runs (spin-polarised): from 58 s (6 atoms, 4×4×4 k-mesh, light settings) to 6.9 min (12 atoms, 108 k-points, light settings) on 4 vCPUs (AMD EPYC), summing to 28 min.", "VASP, r²SCAN single point, 3 runs (spin-polarised): from 8.9 min (12 atoms, 108 k-points, light settings) to 20 min (24 atoms, 108 k-points, light settings) on 16 vCPUs (AMD EPYC), summing to 40 min.", "The learned potential PET-OMat, finite-difference Hessian to precondition DFT's relaxation (6 atoms): 8 s on 4 vCPUs (AMD EPYC).", "VASP, r²SCAN relaxation (6 atoms, 6×6×6 k-mesh, spin-polarised, 2 steps): 3.0 min on 16 vCPUs (AMD EPYC).", "VASP, r²SCAN single point with band energies (6 atoms, 8×8×8 k-mesh, bands at 45 k-points, spin-polarised): 2.3 min on 16 vCPUs (Intel Xeon).", "Together these used 14 vCPU-hours."]}}